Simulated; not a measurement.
{"formula": "PtGeF6", "space_group": "C2/m", "property": "one free layer's structure and bands, and the energy to peel it off the crystal", "method": {"name": "r²SCAN+rVV10, with HSE06 for the gap that is marked so", "program": "dft", "known_error": "In our tests its exfoliation energies lay within the wide scatter of measurements for three crystals and 35% under the one measurement for a fourth, the gaps of 11 monolayers were on average a fifth narrower than tunnelling spectra give on a substrate (which itself narrows them), and the ionisation energies of three dichalcogenides were within 0.15 eV of the usual values on a substrate, so that with the narrow gaps their affinities came out 0.4 to 0.6 eV too large, while wide-gap BN's ionisation energy was 1.5 eV too small. Those tests were all without HSE06."}, "notes": ["The layer's other figures leave out spin–orbit coupling.", "The shortest contact between the crystal's layers is F–F.", "The layer was relaxed with about 14 Å of vacuum between its images, keeping its symmetry, and wasn't tested for distortions or unstable vibrations. Its cell is converged to about 0.3% by its stress, with any steps made between relaxations in fixed cells.", "The space group and the ground state are the bulk crystal's, as are the sizes of the errors in the later notes, though their warnings about the method hold for the layer too.", "The remaining notes are on the crystal's structure and ground state.", "In our tests on compounds of Rh, Ir, Pd, Pt or Au with oxygen or a halogen, the gap in r²SCAN+rVV10 was typically 30 to 50% narrower than HSE06's, which may itself be too wide.", "With spin–orbit coupling a gap in r²SCAN+rVV10 is usually too narrow, so it needn't be nearer the real one than the gap without."], "caution": "Some of these results are doubtful; see the notes after them.", "values": {"exfoliation_energy_meV_per_Å2": 16.9, "exfoliation_energy_meV_per_atom": 51, "layer_band_gap_eV": 2.2, "layer_gap_is_direct": true, "layer_valence_top_at": "S", "layer_conduction_bottom_at": "S", "layer_band_gap_hse06_eV": 3.77, "layer_band_gap_with_spin_orbit_eV": 1.98, "layer_ionisation_energy_eV": 7.86, "layer_electron_affinity_eV": 5.66, "layer_magnetic_order": "none", "layer_thickness_between_outermost_nuclei_Å": 2.71, "layer_strain_when_freed_percent": {"least": -1.2, "greatest": -0.4}, "layer_spacing_in_the_crystal_Å": 4.21, "shortest_contact_between_layers_Å": 2.78}, "structure": {"free_layer": {"layer_group_in_its_standard_setting": "p2/m11", "cell": {"a": 4.508, "b": 5.286, "gamma": 90.0}, "columns": ["element", "x", "y", "height_Å"], "atoms": [["Pt", 0.0, 0.5, 0.0], ["Ge", 0.5, 0.0, 0.0], ["F", 0.2669, 0.0, -1.354], ["F", 0.7264, 0.2492, -0.839], ["F", 0.7264, 0.7508, -0.839], ["F", 0.2736, 0.2492, 0.839], ["F", 0.2736, 0.7508, 0.839], ["F", 0.7331, 0.0, 1.354]], "relaxed_in": "r²SCAN+rVV10"}, "bulk_crystal": {"cell": {"a": 8.929, "b": 5.308, "c": 4.56, "beta": 109.4}, "sites": [["Pt", "2a", 0, 0, 0], ["Ge", "2d", 0, 0.5, 0.5], ["F", "4i", 0.335, 0, 0.6142], ["F", "8j", 0.0959, 0.2535, 0.7921]], "relaxed_in": "r²SCAN+rVV10", "starting_structure": "a calculated one from the Alexandria database"}}, "ground_state": {"method": "r²SCAN+rVV10", "program": "dft", "energy_above_hull_meV_per_atom": 48, "magnetic_order": "none"}, "notes_on_the_results": {"notes": ["Where the edges lie is less sure than the gap, since other valleys may come close.", "In HSE06, by the DFT code, at the same positions and without spin–orbit coupling, the layer's gap is 3.77 eV, direct or nearly so. The crystal's gap in HSE06 is 3.63 eV.", "In the DFT code's r²SCAN+rVV10, the layer's gap is 1.98 eV with spin–orbit coupling and 2.20 eV without.", "The remaining notes are on the crystal's structure and ground state.", "The crystal's relaxation began in space group P-1 with 8 atoms in the primitive cell, and ended within 0.03 Å of the higher symmetry of space group C2/m."]}, "run_times": {"this_property": ["r²SCAN+rVV10 single point, 11 runs (8 atoms): from 7 s (16 k-points, cell with vacuum) to 11 s (175 k-points) on 4 vCPUs (AMD EPYC), summing to 1.7 min.", "r²SCAN+rVV10 relaxation in a fixed cell, 4 runs (8 atoms, 25 k-points, cell with vacuum, 5 steps): 13 to 16 s each on 4 vCPUs (AMD EPYC), summing to 57 s.", "r²SCAN+rVV10 single point with band energies, 2 runs (8 atoms, bands at 63 k-points, cell with vacuum): 8 s (25 k-points) and 8 s (24 k-points) on 16 vCPUs (AMD EPYC).", "r²SCAN+rVV10 single point with band energies, 2 runs (8 atoms, bands at 21 k-points, cell with vacuum): 10 s (25 k-points) and 11 s (24 k-points) on 4 vCPUs (AMD EPYC).", "HSE06 single point with band energies, 2 runs (8 atoms): 9 s (105 k-points, bands at 4 k-points) and 13 s (30 k-points, bands at 2 k-points) on 16 vCPUs (AMD EPYC).", "r²SCAN+rVV10+SOC single point with band energies, 2 runs (8 atoms, 16 k-points, cell with vacuum): 9 s (with a search for the band edges over many further k-points) and 10 s (bands at 11 k-points) on 16 vCPUs (AMD EPYC).", "Together these used 27 vCPU-minutes."]}}